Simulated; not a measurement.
{"formula": "Tl2NiPdCl6", "space_group": "Fm-3m", "property": "magnetic ground state among collinear orders", "method": {"name": "r²SCAN+U (U = 2.4 eV on Ni)", "program": "dft", "known_error": "On oxides and halides with a U in our tests, it told rightly whether a magnet has a net moment or is an antiferromagnet in 158 of 184, missed measured ordered moments by 0.3 μB on average, and gave an order to 10 of 11 that really have none. Its competing phases and elements may have used any of our builds. Put on one zero, their energies agreed within 0.13 meV per atom in nine of ten, but about one magnetic run in fifty ended in another state."}, "notes": ["The moments are spins alone, and a site's is that within a sphere whose radius is about 0.4 of its atom's shortest bond.", "The values with spin–orbit coupling rest on a further run, with no atom moved and the spins started along c. All the others leave it out."], "caution": "Some of these results are doubtful; see the notes after them.", "structure": {"cell": {"a": 9.807}, "sites": [["Tl", "8c", 0.25, 0.25, 0.25], ["Ni", "4a", 0, 0, 0], ["Pd", "4b", 0.5, 0.5, 0.5], ["Cl", "24e", 0.2448, 0, 0]], "relaxed_in": "r²SCAN+U (U = 2.4 eV on Ni)", "starting_structure": "a calculated one from the Open Quantum Materials Database"}, "values": {"magnetic_order": "ferrimagnetic", "kind_of_order_is_decided_in_this_method": true, "net_moment_μB_per_formula_unit": 0.0, "site_moments_μB": {"Ni": 1.52, "Pd": -1.13, "Cl": -0.05}, "with_spin_orbit": {"sizes_of_spin_moments_μB": {"Ni": 1.52, "Pd": 1.13}}, "without_it_on_the_same_k_points": {"sizes_of_spin_moments_μB": {"Ni": 1.53, "Pd": 1.13}}, "list_of_orders": [{"order": "the ground state's order (spins opposed in all of the Ni–Pd pairs at 4.90 Å and none of the Pd–Pd pairs at 6.93 Å)", "energy_meV_per_magnetic_atom": 0}, {"order": "spins opposed in 2/3 of the Ni–Pd pairs at 4.90 Å and 2/3 of the Pd–Pd pairs at 6.93 Å", "energy_meV_per_magnetic_atom": 77}, {"order": "spins opposed in half of the Ni–Pd pairs at 4.90 Å and half of the Pd–Pd pairs at 6.93 Å", "energy_meV_per_magnetic_atom": 126}]}, "ground_state": {"method": "r²SCAN+U", "program": "dft", "energy_above_hull_meV_per_atom": 59}, "notes_on_the_results": {"notes": ["By their coarse meshes of k-points, the list's energies can be several meV off.", "Spins are opposed in all of the Ni–Pd pairs at 4.90 Å and in none of the Ni–Ni pairs at 6.93 Å. The pairs that Cl bridges at over 140° are Ni–Cl–Pd at 4.90 Å (180°), all opposed.", "This is the lowest state found from seven collinear starts. The list's distances and energies, per Ni or Pd atom, are from rougher runs with fewer k-points, on the structure relaxed from parallel spins. Some spins of a parallel start turned over by themselves, so there is no relaxed parallel state to compare with. The list leaves out further states, from +140 up.", "The crystal has moments on Pd, which has no U, and in our tests on such compounds the gap in r²SCAN+U was typically a third of HSE06's."]}}